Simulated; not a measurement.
{"formula": "Ba2CuPO", "space_group": "P2_1/m", "property": "relaxed structure and formation energy", "method": {"name": "r²SCAN", "program": "dft", "known_error": "On compounds other than oxides and halides in our tests, it missed measured formation enthalpies by 0.06 eV per atom and volumes by 1.6% on average. Its competing phases and elements may have used any of our builds. Put on one zero, their energies agreed within 0.13 meV per atom in nine of ten, but about one magnetic run in fifty ended in another state."}, "notes": ["A learned potential took the relaxation's first steps, and DFT finished it. No distortion of lower symmetry was looked for, except any that an order of spins or orbitals brings, so the crystal may be unstable against one.", "The hull is built from a list of measured and predicted phases of these elements, in the same method. Most of those were relaxed by a learned potential and then loosely by DFT, which in a few left the potential's cell as it was.", "In our tests the cohesive energies of 22 transition metals missed by 0.4 eV per atom on average, and a compound carries its elements' errors in proportion.", "A label such as Ba1 counts that element's sites, in the structure's order.", "The formation energy is relative to bcc Ba, fcc Cu, black P (measured enthalpies usually start from red P or else from white P, which lies higher) and O₂ molecules.", "Our list of phases has no other structure of this formula, so none was compared.", "r²SCAN binds monovalent Cu in oxides too weakly against divalent Cu and the metal, by about 0.1 eV for each Cu atom in our test against measurement. So it makes Cu₂O unstable against CuO and Cu, though the real one is stable.", "r²SCAN puts Cu's and Ag's filled d levels too high, so such a compound's gap is typically 0.6 to 1.1 eV too narrow, and can close."], "structure": {"cell": {"a": 6.925, "b": 4.108, "c": 8.755, "beta": 108}, "sites": [["Ba", "2e", 0.2034, 0.25, 0.3872], ["Ba", "2e", 0.2236, 0.25, 0.9672], ["Cu", "2e", 0.5178, 0.25, 0.7474], ["P", "2e", 0.6479, 0.25, 0.2955], ["O", "2e", 0.8316, 0.25, 0.8336]], "relaxed_in": "r²SCAN", "before_relaxation": {"source": "a calculated one from the Alexandria database", "space_group": "P2_1/m", "cell": {"a": 6.98, "b": 4.141, "c": 8.832, "beta": 107.91}, "sites": [["Ba", "2e", 0.204, 0.25, 0.389], ["Ba", "2e", 0.2246, 0.25, 0.9668], ["Cu", "2e", 0.5167, 0.25, 0.7465], ["P", "2e", 0.6487, 0.25, 0.2956], ["O", "2e", 0.8325, 0.25, 0.833]]}}, "values": {"formation_energy_eV_per_atom": -1.575, "energy_above_hull_meV_per_atom": 60, "cohesive_energy_eV_per_atom": 4.41, "band_gap_eV": 0.77, "gap_is_direct": true, "least_direct_gap_eV": 0.77, "density_g_per_cm3": 5.4, "volume_Å3_per_atom": 23.69, "magnetic_order": "none", "dimensions_of_bonding": 3, "is_polar": false, "nearest_neighbours_Å": {"Cu–O": 2.07, "Cu–P": 2.33, "Ba–O": 2.6}, "neighbours": {"Ba1": "2 O at 2.78 Å (95° apart), 3 Cu (1 at 3.23 and 2 at 3.28 Å) and 4 P (2 at 3.35, 1 at 3.41 and 1 at 3.68 Å) [BaO₂P₄ octahedron, angles 74 to 102°]", "Ba2": "3 O (1 at 2.60 and 2 at 2.80 Å), 3 Cu (1 at 3.21 and 2 at 3.30 Å) and 3 P (2 at 3.40 and 1 at 3.42 Å) [BaO₃P₃ octahedron, angles 74 to 103°]", "Cu": "1 O at 2.07 Å and 2 P at 2.33 Å [CuOP₂ trigonal plane]", "P": "2 Cu at 2.33 Å (124° apart) and 7 Ba at 3.35 to 3.68 Å", "O": "1 Cu at 2.07 Å and 5 Ba (1 at 2.60, 2 at 2.78 and 2 at 2.80 Å)"}, "shortest_distances_of_other_pairs_Å": {"Ba–Ba": 3.72}, "lowest_mixture_of_other_formulas": [{"formula": "BaCuP", "space_group": "P6_3/mmc", "share_of_atoms": 0.6, "formation_energy_eV_per_atom": -0.886, "structure_is_from": "the Materials Project"}, {"formula": "BaO", "space_group": "Fm-3m", "share_of_atoms": 0.4, "formation_energy_eV_per_atom": -2.759, "structure_is_from": "the Materials Project"}], "energy_above_that_mixture_meV_per_atom": 60}, "notes_on_the_results": {"notes": ["Through its 4 P and 2 O, Ba1 shares a face with 1 Ba, edges with 9 Ba and 3 Cu, and corners with 11 Ba (Ba–O/P–Ba 127 to 168°) and 4 Cu. Through its 3 P and 3 O, Ba2 shares a face with 1 Ba, edges with 9 Ba and 3 Cu, and corners with 9 Ba (Ba–O/P–Ba 127 to 168°) and 3 Cu. Through its 2 P and 1 O, Cu shares edges with 6 Ba, and corners with 7 Ba and 2 Cu (Cu–P–Cu 124°).", "No moments survive from a start with parallel spins.", "The band gap is direct, at Γ."]}, "run_times": {"relaxation_and_ground_state": ["The learned potential PET-MAD, first guess at the structure, which DFT may not use (10 atoms): 12 s on 4 vCPUs (AMD EPYC).", "r²SCAN single point, 3 runs (10 atoms): from 11 s (36 k-points, spin-polarised) to 20 s (144 k-points) on 4 vCPUs (AMD EPYC), summing to 49 s.", "r²SCAN relaxation (10 atoms, 96 k-points, 6 steps): 14 s on 16 vCPUs (AMD EPYC).", "r²SCAN single point with band energies (10 atoms, 96 k-points, bands at 154 k-points): 8 s on 16 vCPUs (AMD EPYC).", "r²SCAN single point with band energies, 2 runs (10 atoms, 96 k-points): 15 s (bands at 15 k-points) and 17 s (bands at 26 k-points) on 4 vCPUs (AMD EPYC).", "Together these used 12 vCPU-minutes."]}}